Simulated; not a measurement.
{"material": "amorphous Al₀.₆Hf₀.₄O₁.₀₃N₀.₄₄ on GaN", "family": "amorphous insulators on GaN and silicon carbide", "design": {"channel": "GaN", "host": "Al", "guest": "Hf", "share": 0.4, "nitrogen": 0.3}, "what": "one cell of amorphous Al₀.₆Hf₀.₄O₁.₀₃N₀.₄₄", "formula": "Al29Hf19N21O50", "method": "Quenched from the melt with the learned potential PET-MAD, which also gave the vibrations, and relaxed with its cell in r²SCAN (our DFT code). The gap with vibrations is from one snapshot, so its difference from the gap at rest is noisy. A gap is at Γ. It passes over one filled level for every 20 anions, and up to as many empty ones that are spread over fewer than ten atoms. The optical permittivity is from r²SCAN in VASP.", "check_against_measurements": {"summary": "Barriers for holes were compared with 18 photoemission values from three groups, mostly of simple oxides on GaN. A change of insulator within one group's values was 0.63 eV off, against 1.03 eV for predicting no change, but among the metal oxides alone it was hardly better than predicting no change. Barriers for electrons failed the same check (1.6 eV off, no better than no change), and oxynitrides, the interface's own dipole and the other properties are unchecked.", "properties": {"barrier for holes": {"bar": "missed, with an error in a change of 0.63 eV, where 0.5 was allowed and predicting no change gives 1.03", "least_change_taken_as_resolved": "0.65 eV"}}, "failed": {"barrier for electrons": "an error in a change of 1.63 eV, against a bar of 0.50 and 1.60 for predicting no change"}}, "known_limit": "Against 12 measured cases on GaN and SiC, ten of this method's conduction edges were within about 0.8 eV, as often high as low. MgO's was about 3 eV too low, and that of an oxide of Al and Ti 1.5 eV too high. So a change in the barrier for electrons between insulators was no better than predicting none.", "caveats": ["By our own rule, a cell is partly crystallised if its cations' strongest Bragg peak is over half a perfect crystal's. Glassy ones have 0.15 to 0.4 of it, and some lie between.", "The hybrid's gaps of these glasses can miss those of real films by about 2 eV either way. Silica's is 9.9 eV against a measured 8.9 (Afanas'ev and Stesmans, 2000), and MgO's barriers on GaN are 2.3 eV for holes and 0.1 for electrons, against a measured 1.2 and 2.8 (Supardan and colleagues, 2019)."], "quench_ps": 14.4, "partly_crystallised": false, "density_g_cm3": 5.999, "optical_permittivity_zz": 3.951, "gap_ev": {"r2scan": 3.546, "hse06": 4.397, "dielectric_dependent_pbe0": 5.161, "dielectric_dependent_pbe0_with_vibrations": 5.012}, "cations": {"Al": {"anions_around": 4.241, "median_bond_angstrom": 1.824}, "Hf": {"anions_around": 6.158, "median_bond_angstrom": 2.128}}, "largest_force_left_ev_angstrom": 0.041, "structure_from_learned_potential": {"lattice_angstrom": [[11.35, 0.0, 0.0], [0.0, 11.35, 0.0], [0.0, 0.0, 11.35]], "sites_fractional": [["O", 0.6893, 0.1697, 0.9033], ["Al", 0.3954, 0.518, 0.9693], ["O", 0.8821, 0.721, 0.4943], ["O", 0.2847, 0.7037, 0.7426], ["Al", 0.724, 0.2162, 0.7554], ["O", 0.7039, 0.3489, 0.0569], ["Al", 0.2726, 0.7994, 0.621], ["Hf", 0.0444, 0.0848, 0.1382], ["O", 0.5044, 0.7357, 0.304], ["Al", 0.9229, 0.8169, 0.3707], ["O", 0.3308, 0.4264, 0.8468], ["O", 0.0694, 0.8946, 0.1246], ["N", 0.4792, 0.4184, 0.6094], ["Hf", 0.5256, 0.7626, 0.4925], ["O", 0.6368, 0.4715, 0.2604], ["N", 0.2069, 0.478, 0.676], ["N", 0.0917, 0.2625, 0.5607], ["O", 0.1903, 0.4046, 0.0075], ["Al", 0.8451, 0.0759, 0.3472], ["Al", 0.8388, 0.0697, 0.6205], ["O", 0.9004, 0.3672, 0.8736], ["O", 0.1558, 0.3916, 0.2563], ["O", 0.3234, 0.7501, 0.4799], ["O", 0.4879, 0.6795, 0.6459], ["O", 0.9269, 0.6925, 0.7415], ["Al", 0.7647, 0.8911, 0.1398], ["Hf", 0.6851, 0.6711, 0.2636], ["O", 0.9528, 0.9637, 0.4073], ["Al", 0.604, 0.064, 0.5014], ["Al", 0.7535, 0.736, 0.9579], ["O", 0.5156, 0.1963, 0.463], ["Al", 0.0061, 0.8756, 0.9813], ["N", 0.7077, 0.5968, 0.6923], ["Al", 0.4137, 0.2912, 0.5369], ["Hf", 0.7929, 0.751, 0.6443], ["O", 0.3459, 0.9297, 0.6675], ["N", 0.9535, 0.4956, 0.6124], ["Al", 0.9962, 0.3132, 0.2677], ["O", 0.7315, 0.3679, 0.7033], ["Hf", 0.7666, 0.1712, 0.0957], ["O", 0.0048, 0.0046, 0.891], ["N", 0.9393, 0.195, 0.0421], ["O", 0.5314, 0.9978, 0.8219], ["Hf", 0.3795, 0.531, 0.7092], ["N", 0.882, 0.1905, 0.7172], ["Hf", 0.3439, 0.8997, 0.3322], ["O", 0.6906, 0.0648, 0.3744], ["Al", 0.588, 0.6739, 0.775], ["N", 0.0513, 0.7137, 0.3339], ["Al", 0.5795, 0.0688, 0.9528], ["Al", 0.1157, 0.7563, 0.1921], ["O", 0.6456, 0.8533, 0.5907], ["O", 0.0643, 0.5372, 0.8477], ["O", 0.8743, 0.9228, 0.6639], ["N", 0.1429, 0.2631, 0.8271], ["Al", 0.7692, 0.4053, 0.3214], ["Al", 0.1711, 0.4201, 0.8317], ["O", 0.09, 0.6226, 0.1025], ["O", 0.6395, 0.6323, 0.4565], ["N", 0.2333, 0.9999, 0.4244], ["O", 0.2947, 0.3595, 0.4608], ["O", 0.8272, 0.272, 0.2538], ["Al", 0.3361, 0.0152, 0.0561], ["Hf", 0.5394, 0.3748, 0.1481], ["O", 0.6088, 0.205, 0.1836], ["N", 0.0466, 0.1616, 0.293], ["O", 0.829, 0.5556, 0.3019], ["Hf", 0.9598, 0.5729, 0.4235], ["Hf", 0.915, 0.3167, 0.5695], ["O", 0.8601, 0.8399, 0.0159], ["Al", 0.3763, 0.9923, 0.8138], ["Al", 0.1673, 0.4042, 0.5392], ["Al", 0.1157, 0.6385, 0.9515], ["N", 0.2707, 0.7595, 0.2379], ["N", 0.7882, 0.8121, 0.2832], ["O", 0.6722, 0.0058, 0.0635], ["O", 0.2755, 0.6325, 0.9607], ["O", 0.9728, 0.4212, 0.1487], ["O", 0.4385, 0.3619, 0.0055], ["Al", 0.3943, 0.6516, 0.2224], ["Hf", 0.8485, 0.515, 0.7748], ["O", 0.3305, 0.1728, 0.5985], ["Al", 0.2146, 0.6636, 0.3807], ["Hf", 0.6425, 0.477, 0.5731], ["O", 0.3931, 0.0108, 0.204], ["N", 0.1019, 0.7854, 0.8879], ["O", 0.3182, 0.5525, 0.3188], ["Hf", 0.984, 0.1922, 0.8654], ["O", 0.1174, 0.7855, 0.6166], ["N", 0.6841, 0.8002, 0.8174], ["N", 0.336, 0.9047, 0.9412], ["O", 0.6741, 0.7456, 0.0956], ["N", 0.6765, 0.0818, 0.6501], ["O", 0.8828, 0.1469, 0.4887], ["O", 0.8541, 0.0326, 0.1912], ["N", 0.1114, 0.0406, 0.654], ["Al", 0.3449, 0.0286, 0.5402], ["Al", 0.6404, 0.9369, 0.7307], ["Al", 0.1951, 0.1774, 0.694], ["Hf", 0.0381, 0.9066, 0.7328], ["N", 0.4757, 0.9604, 0.456], ["O", 0.1385, 0.5579, 0.4783], ["O", 0.4516, 0.5556, 0.1153], ["O", 0.9579, 0.392, 0.397], ["N", 0.808, 0.5832, 0.9424], ["N", 0.4102, 0.2973, 0.2533], ["O", 0.441, 0.1223, 0.0036], ["Al", 0.2999, 0.3955, 0.3121], ["Al", 0.1182, 0.4655, 0.1271], ["O", 0.3143, 0.1335, 0.8123], ["O", 0.746, 0.3768, 0.4724], ["Al", 0.2708, 0.7734, 0.8894], ["Hf", 0.0838, 0.6128, 0.674], ["Hf", 0.3021, 0.2484, 0.9524], ["Hf", 0.081, 0.0915, 0.4661], ["Hf", 0.4907, 0.1454, 0.2895], ["Hf", 0.8484, 0.4328, 0.0246], ["O", 0.4891, 0.5862, 0.8561], ["O", 0.2133, 0.12, 0.0602]]}, "structure_after_r2scan": {"lattice_angstrom": [[11.42, 0.09, -0.105], [0.09, 11.05, 0.041], [-0.105, 0.041, 11.557]], "sites_fractional": [["O", 0.6892, 0.1739, 0.9022], ["Al", 0.399, 0.5203, 0.9696], ["O", 0.887, 0.7249, 0.4897], ["O", 0.2849, 0.7061, 0.7422], ["Al", 0.725, 0.217, 0.7556], ["O", 0.7083, 0.3553, 0.0669], ["Al", 0.2697, 0.8022, 0.6197], ["Hf", 0.047, 0.0865, 0.1391], ["O", 0.5014, 0.7347, 0.3085], ["Al", 0.9217, 0.8201, 0.3657], ["O", 0.3287, 0.425, 0.8494], ["O", 0.0676, 0.8947, 0.1192], ["N", 0.4806, 0.4191, 0.6127], ["Hf", 0.5218, 0.7628, 0.4959], ["O", 0.6327, 0.4704, 0.2688], ["N", 0.2096, 0.4746, 0.674], ["N", 0.0929, 0.2594, 0.5615], ["O", 0.1846, 0.3996, 0.007], ["Al", 0.8389, 0.094, 0.3433], ["Al", 0.8355, 0.072, 0.6173], ["O", 0.898, 0.3665, 0.8736], ["O", 0.1587, 0.3905, 0.2567], ["O", 0.3204, 0.7484, 0.4814], ["O", 0.4875, 0.6792, 0.6475], ["O", 0.9254, 0.6989, 0.7354], ["Al", 0.767, 0.8904, 0.1393], ["Hf", 0.6813, 0.6722, 0.2619], ["O", 0.9506, 0.9688, 0.4022], ["Al", 0.6044, 0.0617, 0.5052], ["Al", 0.7518, 0.7389, 0.9581], ["O", 0.5138, 0.1958, 0.4665], ["Al", 0.0034, 0.8748, 0.9777], ["N", 0.7072, 0.5998, 0.6941], ["Al", 0.4147, 0.2903, 0.5408], ["Hf", 0.79, 0.7503, 0.6297], ["O", 0.3509, 0.9299, 0.6651], ["N", 0.9504, 0.4996, 0.6094], ["Al", 0.0025, 0.3148, 0.2732], ["O", 0.7318, 0.3706, 0.7045], ["Hf", 0.7655, 0.1696, 0.0936], ["O", 0.996, 0.0033, 0.8849], ["N", 0.9375, 0.1977, 0.0425], ["O", 0.5311, 0.0052, 0.8188], ["Hf", 0.3801, 0.5302, 0.7122], ["N", 0.8826, 0.1894, 0.7162], ["Hf", 0.342, 0.8995, 0.3334], ["O", 0.6861, 0.07, 0.3771], ["Al", 0.5885, 0.6749, 0.7756], ["N", 0.0503, 0.7132, 0.329], ["Al", 0.5791, 0.071, 0.95], ["Al", 0.1135, 0.7544, 0.1896], ["O", 0.6408, 0.8582, 0.5931], ["O", 0.0652, 0.5374, 0.8412], ["O", 0.8713, 0.9217, 0.6554], ["N", 0.1376, 0.26, 0.8251], ["Al", 0.7672, 0.4021, 0.3262], ["Al", 0.1718, 0.4181, 0.8256], ["O", 0.0911, 0.6211, 0.0978], ["O", 0.6482, 0.6401, 0.4655], ["N", 0.235, 0.0006, 0.4275], ["O", 0.2963, 0.3562, 0.4603], ["O", 0.8263, 0.2603, 0.2662], ["Al", 0.3409, 0.0117, 0.0561], ["Hf", 0.5387, 0.3742, 0.1521], ["O", 0.6096, 0.1998, 0.182], ["N", 0.0523, 0.1594, 0.2926], ["O", 0.8263, 0.5537, 0.3016], ["Hf", 0.9604, 0.5729, 0.4195], ["Hf", 0.9172, 0.3169, 0.5724], ["O", 0.8602, 0.84, 0.0175], ["Al", 0.3776, 0.993, 0.8114], ["Al", 0.1716, 0.4009, 0.5375], ["Al", 0.1174, 0.635, 0.9491], ["N", 0.2669, 0.7601, 0.2388], ["N", 0.7858, 0.8121, 0.2821], ["O", 0.674, 0.0045, 0.0584], ["O", 0.2755, 0.6304, 0.9592], ["O", 0.9724, 0.421, 0.154], ["O", 0.4384, 0.3626, 0.0096], ["Al", 0.3924, 0.6509, 0.2258], ["Hf", 0.8498, 0.5201, 0.7769], ["O", 0.3304, 0.1733, 0.6027], ["Al", 0.2137, 0.6622, 0.3803], ["Hf", 0.6435, 0.4765, 0.5765], ["O", 0.3961, 0.008, 0.2049], ["N", 0.1022, 0.7862, 0.8862], ["O", 0.3207, 0.5507, 0.3218], ["Hf", 0.9812, 0.1934, 0.8658], ["O", 0.116, 0.7843, 0.6136], ["N", 0.6823, 0.803, 0.8198], ["N", 0.3395, 0.904, 0.9377], ["O", 0.676, 0.743, 0.0955], ["N", 0.6763, 0.0861, 0.6514], ["O", 0.8802, 0.1503, 0.4892], ["O", 0.8516, 0.0334, 0.1928], ["N", 0.1137, 0.033, 0.6539], ["Al", 0.3488, 0.0305, 0.5393], ["Al", 0.6401, 0.9397, 0.7332], ["Al", 0.1931, 0.1747, 0.6941], ["Hf", 0.0327, 0.9026, 0.7321], ["N", 0.4759, 0.9609, 0.4533], ["O", 0.1382, 0.5559, 0.4767], ["O", 0.4508, 0.5592, 0.1168], ["O", 0.9602, 0.3893, 0.3994], ["N", 0.8133, 0.5844, 0.9411], ["N", 0.4163, 0.2947, 0.2559], ["O", 0.4419, 0.1213, 0.0035], ["Al", 0.3028, 0.3909, 0.314], ["Al", 0.1178, 0.4609, 0.1267], ["O", 0.3138, 0.1369, 0.8126], ["O", 0.7486, 0.3785, 0.4754], ["Al", 0.2695, 0.7735, 0.8862], ["Hf", 0.0815, 0.6118, 0.6694], ["Hf", 0.3014, 0.2485, 0.9533], ["Hf", 0.0806, 0.087, 0.4665], ["Hf", 0.5001, 0.1383, 0.2936], ["Hf", 0.8528, 0.4303, 0.025], ["O", 0.4911, 0.5847, 0.8568], ["O", 0.2148, 0.1174, 0.0606]]}, "run_times": ["r²SCAN and HSE06 on the channel's crystal in our DFT code (4 atoms): 11 s on 16 vCPUs (Intel Xeon).", "melt, quench and vibrations of the glass with PET-MAD, 6 runs (119 atoms): 1,977 to 2,906 s each on 4 vCPUs (AMD EPYC).", "r²SCAN relaxation of the glass in our DFT code, 6 runs (119 atoms): 274 to 944 s each on 16 vCPUs (Intel Xeon).", "levels of the glass in our DFT code, once with HSE06 and twice with dielectric-dependent PBE0, 6 runs (119 atoms): 588 to 888 s each on 16 vCPUs (Intel Xeon).", "melt and quench of the insulator on the channel with PET-MAD, 10 runs (300 atoms): 1,550 to 3,020 s each on 16 vCPUs (AMD EPYC).", "r²SCAN relaxation of the stack in our DFT code, 10 runs (390 atoms): 512 to 1,685 s each on 16 vCPUs (Intel Xeon)."]}